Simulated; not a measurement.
{"formula": "In2WO6", "space_group": "P4_2/mnm", "property": "lattice thermal conductivity", "of": {"temperature_K": 300}, "method": {"name": "the phonons' Boltzmann equation with three-phonon, four-phonon and isotope scattering, and wave-like tunnelling between branches, on forces from r²SCAN", "program": "The DFT code, phono3py 4.13 and FourPhonon 1.3, with our own scripts for the force constants", "known_error": "In our test of r²SCAN near 300 K on 44 crystals that are bonded in three dimensions, it lay typically 13% above single crystals' measured values and 50% above polycrystals', and one in ten was off by a factor of 2."}, "notes": ["The crystal is taken as perfectly ordered, and any mixing of its elements on one kind of site, as in a solid solution, would usually lower the conductivity, and greatly if their masses differ widely.", "The conductivity is a mean over directions, for the perfect lattice as it is at 0 K, whether or not that survives to this temperature.", "The force constants were fitted to the forces in 66 randomly displaced supercells, with Born charges found by perturbation theory with r²SCAN.", "The strongest bonds set the cubic forces' share, which says little of a loosely held atom.", "The carriers' medians are weighted by the heat that each mode carries, and that of the free path needn't be the product of the other two. These medians follow whichever modes still carry the heat, so more scattering can raise them.", "Branches are counted from the lowest at each wavevector.", "The phonons' mesh has 405 wavevectors, and a listed mode's share of the heat is that of all its equivalent wavevectors together. The modes nearest Γ also stand for the longer waves that the mesh misses, so their shares, and those of the lowest frequencies, depend on the mesh.", "Tunnelling between branches is in the conductivity, and is left out of the shares of the heat and of the medians.", "The grains' walls are taken to scatter every phonon. The values by axis within one grain have the bulk crystal's tunnelling.", "Wavevectors q are in the reciprocal axes of the conventional cell.", "The values leave out spin–orbit coupling.", "The remaining notes are on the crystal's structure and ground state.", "The gap in r²SCAN is typically 20 to 30% too narrow, by our tests."], "values": {"conductivity_W_per_m_K": 12, "conductivity_by_axis_W_per_m_K": {"a": 12, "b": 12, "c": 12}, "isotopically_pure_conductivity_W_per_m_K": 12, "conductivity_in_100_nm_grains_W_per_m_K": 7.3, "conductivity_by_axis_within_one_100_nm_grain_W_per_m_K": {"a": 7.5, "b": 7.5, "c": 6.8}, "frequency_below_which_heat_is_carried_in_100_nm_grains_cm-1": {"50%": 93, "90%": 201}, "percent_of_heat_by_the_lowest_three_branches_in_100_nm_grains": 42, "lattice_thermal_diffusivity_mm2_per_s": 4.5, "isochoric_heat_capacity_MJ_per_m3_K": 2.59, "heat_carriers": {"median_free_path_nm": 43, "median_speed_km_per_s": 3.0, "median_lifetime_ps": 11, "percent_of_heat_capacity_that_carries_half_the_heat": 1.3}, "frequency_below_which_heat_is_carried_cm-1": {"50%": 64, "90%": 159}, "percent_of_heat_by_frequency_cm-1": {"0 to 25": 10, "25 to 50": 28, "50 to 75": 20, "75 to 100": 14, "100 to 125": 12, "125 to 150": 6, "150 to 175": 2, "175 to 200": 2, "200 to 225": 2, "over 225": 5}, "percent_of_heat_by_branch": {"1": 24, "2": 20, "3": 15, "4": 5, "5": 4, "6": 6, "7 to 54": 26}, "modes_that_carry_the_most_heat": [{"branch": 1, "at": "q = (1/9, 0, 0)", "equivalent_wavevectors": 4, "frequency_cm-1": 23, "speed_km_per_s": 2.9, "lifetime_ps": 180, "percent_of_heat": 4.7}, {"branch": 3, "at": "q = (1/9, 0, 1/5)", "equivalent_wavevectors": 8, "frequency_cm-1": 64, "speed_km_per_s": 6.1, "lifetime_ps": 23, "percent_of_heat": 4.3}, {"branch": 1, "at": "q = (1/9, 0, 1/5)", "equivalent_wavevectors": 8, "frequency_cm-1": 33, "speed_km_per_s": 3.1, "lifetime_ps": 74, "percent_of_heat": 3.6}, {"branch": 3, "at": "q = (0, 0, 1/5)", "equivalent_wavevectors": 2, "frequency_cm-1": 50, "speed_km_per_s": 7.0, "lifetime_ps": 51, "percent_of_heat": 3.5}, {"branch": 3, "at": "q = (1/9, 0, 0)", "equivalent_wavevectors": 4, "frequency_cm-1": 42, "speed_km_per_s": 5.4, "lifetime_ps": 38, "percent_of_heat": 3.4}, {"branch": 2, "at": "q = (1/9, 0, 1/5)", "equivalent_wavevectors": 8, "frequency_cm-1": 41, "speed_km_per_s": 4.0, "lifetime_ps": 30, "percent_of_heat": 2.4}, {"branch": 2, "at": "q = (2/9, 1/9, 0)", "equivalent_wavevectors": 8, "frequency_cm-1": 48, "speed_km_per_s": 5.1, "lifetime_ps": 21, "percent_of_heat": 2.2}, {"branch": 2, "at": "q = (1/9, 0, 0)", "equivalent_wavevectors": 4, "frequency_cm-1": 36, "speed_km_per_s": 4.6, "lifetime_ps": 33, "percent_of_heat": 2.2}], "heat_capacity_weighted_anharmonic_linewidth_percent_of_frequency": 2.3, "cubic_forces_at_classical_thermal_displacements_percent_of_harmonic": 15, "four_phonon_percent_of_heat_carrying_phonons_scattering": 6, "tunnelling_percent_of_conductivity": 4}, "structure": {"cell": {"a": 4.817, "c": 9.561}, "sites": [["In", "4e", 0, 0, 0.3355], ["W", "2a", 0, 0, 0], ["O", "4f", 0.2829, 0.2829, 0], ["O", "8j", 0.3117, 0.3117, 0.3504]], "relaxed_in": "r²SCAN", "starting_structure": "a calculated one from the Alexandria database"}, "ground_state": {"method": "r²SCAN", "program": "dft", "energy_above_hull_meV_per_atom": 23, "magnetic_order": "none"}, "notes_on_the_results": {"notes": ["The conductivity would be 6% higher without four-phonon scattering, and unchanged in the relaxation-time approximation.", "Our own correction for the longest sound waves, which phono3py's mesh samples poorly, gives 13% of the conductivity.", "Tunnelling isn't calculated again for the mean values without four-phonon scattering, with one isotope of each element and in grains, but is held at 0.50 W/(m K).", "By the fitted force constants, the lowest optical mode at Γ is 68 cm⁻¹, moving the atoms mostly perpendicular to c, with 56% of its kinetic energy on W and 38% on In; and the lowest mode of the waves that double the cell, at Z, is 46 cm⁻¹, moving the atoms mostly perpendicular to c, with 44% of its kinetic energy on W, 43% on In and 13% on O.", "A separate calculation of its harmonic spectrum, by frozen waves, found no imaginary mode at its own wavevectors.", "The remaining notes are on the crystal's structure and ground state.", "The crystal lies 23 meV per atom above another structure of this formula, one built by analogy with a form of Fe₂WO₆, in space group Pbcn."]}, "run_times": {"this_property": ["Drawing of randomly displaced supercells: 2 s on 4 vCPUs (AMD EPYC).", "r²SCAN single point, 60 runs: from 8 s (54 atoms, 12 k-points) to 37 s (90 atoms, 2×2×2 k-mesh) on 16 vCPUs, summing to 16 min.", "r²SCAN single point, 10 runs: from 20 s (54 atoms, 6 k-points) to 29 s (72 atoms, 4 k-points) on 4 vCPUs (AMD EPYC), summing to 4.1 min.", "r²SCAN DFPT permittivity and Born charges with their ground state (18 atoms, 64 k-points, further k-points of its own for the field's response): 24 s on 16 vCPUs (AMD EPYC).", "phono3py and FourPhonon, phonon Boltzmann transport with three-phonon scattering and randomly sampled four-phonon processes, after a fit of force constants to given forces (18 atoms, 405 three-phonon q-points): 2.7 min on 16 vCPUs (Intel Xeon).", "Together these used 5.3 vCPU-hours."]}}